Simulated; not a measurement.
{"material": "amorphous Si₀.₈B₀.₂O₁.₉ on GaN", "family": "amorphous insulators on GaN and silicon carbide", "design": {"channel": "GaN", "host": "Si", "guest": "B", "share": 0.2, "nitrogen": 0}, "what": "one periodic stack of amorphous Si₀.₈B₀.₂O₁.₉ and GaN(0001), with two interfaces", "formula": "Ga120B8H18N120O85Si32", "method": "Quenched from the melt with the learned potential PET-MAD, and partly relaxed in r²SCAN with the channel's inner planes held. The barriers use this stack's line-up, HSE06 edges for the channel, and dielectric-dependent PBE0 edges for the vibrating glass. The channel is two mirrored halves, whose backs are capped with hydrogen and face each other across a gap.", "check_against_measurements": {"summary": "Barriers for holes were compared with 18 photoemission values from three groups, mostly of simple oxides on GaN. A change of insulator within one group's values was 0.63 eV off, against 1.03 eV for predicting no change, but among the metal oxides alone it was hardly better than predicting no change. Barriers for electrons failed the same check (1.6 eV off, no better than no change), and oxynitrides, the interface's own dipole and the other properties are unchecked.", "properties": {"barrier for holes": {"bar": "missed, with an error in a change of 0.63 eV, where 0.5 was allowed and predicting no change gives 1.03", "least_change_taken_as_resolved": "0.65 eV"}}, "failed": {"barrier for electrons": "an error in a change of 1.63 eV, against a bar of 0.50 and 1.60 for predicting no change"}}, "known_limit": "Against 12 measured cases on GaN and SiC, ten of this method's conduction edges were within about 0.8 eV, as often high as low. MgO's was about 3 eV too low, and that of an oxide of Al and Ti 1.5 eV too high. So a change in the barrier for electrons between insulators was no better than predicting none.", "caveats": ["By our own rule, a cell is partly crystallised if its cations' strongest Bragg peak is over half a perfect crystal's. Glassy ones have 0.15 to 0.4 of it, and some lie between.", "The hybrid's gaps of these glasses can miss those of real films by about 2 eV either way. Silica's is 9.9 eV against a measured 8.9 (Afanas'ev and Stesmans, 2000), and MgO's barriers on GaN are 2.3 eV for holes and 0.1 for electrons, against a measured 1.2 and 2.8 (Supardan and colleagues, 2019)."], "against_photoemission": "This very pair wasn't compared. In the check's SiO₂ on GaN, the barrier for holes is within 0.1 eV of the median of 2 series of measurements (whose values span 1.2 eV). This design may miss by another amount.", "quench_ps": 13.8, "partly_crystallised": false, "strongest_bragg_peak_of_the_cations": 0.192, "barriers_ev": {"electrons": 3.82, "holes": 3.142}, "r2scan_gap_at_one_k_point_ev": 2.358, "largest_force_left_ev_angstrom": 0.148, "structure_from_learned_potential": {"lattice_angstrom": [[9.567, 5.524, 0.0], [-9.567, 5.524, 0.0], [0.0, 0.0, 47.08]], "sites_fractional": [["Ga", 0.9979, 0.4957, 0.5994], ["Ga", 0.1607, 0.8274, 0.5959], ["Ga", 0.0007, 0.9984, 0.5952], ["Ga", 0.1632, 0.3292, 0.5971], ["Ga", 0.3449, 0.6655, 0.5959], ["Ga", 0.3335, 0.1698, 0.5929], ["Ga", 0.5015, 0.4978, 0.6004], ["Ga", 0.6678, 0.8441, 0.5975], ["Ga", 0.4942, 0.9944, 0.588], ["Ga", 0.6749, 0.3254, 0.5949], ["Ga", 0.8298, 0.6646, 0.596], ["Ga", 0.8185, 0.1562, 0.5979], ["N", 0.1715, 0.664, 0.5849], ["N", 0.3265, 0.9941, 0.5821], ["N", 0.1648, 0.166, 0.5815], ["N", 0.3347, 0.4941, 0.5833], ["N", 0.5014, 0.8336, 0.5801], ["N", 0.5089, 0.3351, 0.5832], ["N", 0.663, 0.6702, 0.5847], ["N", 0.8384, 0.0017, 0.581], ["N", 0.6593, 0.1566, 0.579], ["N", 0.8345, 0.4992, 0.583], ["N", 0.9998, 0.8293, 0.5814], ["N", 0.9927, 0.3276, 0.5844], ["Ga", 0.1671, 0.6656, 0.542], ["Ga", 0.3309, 0.9989, 0.5398], ["Ga", 0.1649, 0.1667, 0.5405], ["Ga", 0.3339, 0.4983, 0.5417], ["Ga", 0.5008, 0.8319, 0.5393], ["Ga", 0.5024, 0.3353, 0.5414], ["Ga", 0.6655, 0.6672, 0.5423], ["Ga", 0.8339, 0.0005, 0.5407], ["Ga", 0.6678, 0.1668, 0.5388], ["Ga", 0.8344, 0.5006, 0.5413], ["Ga", 0.9997, 0.833, 0.5406], ["Ga", 0.9987, 0.3323, 0.5423], ["N", 0.0, 0.5, 0.5272], ["N", 0.1667, 0.8333, 0.5272], ["N", 0.0, 0.0, 0.5272], ["N", 0.1667, 0.3333, 0.5272], ["N", 0.3333, 0.6667, 0.5272], ["N", 0.3333, 0.1667, 0.5272], ["N", 0.5, 0.5, 0.5272], ["N", 0.6667, 0.8333, 0.5272], ["N", 0.5, 0.0, 0.5272], ["N", 0.6667, 0.3333, 0.5272], ["N", 0.8333, 0.6667, 0.5272], ["N", 0.8333, 0.1667, 0.5272], ["Ga", 0.0, 0.5, 0.4856], ["Ga", 0.1667, 0.8333, 0.4856], ["Ga", 0.0, 0.0, 0.4856], ["Ga", 0.1667, 0.3333, 0.4856], ["Ga", 0.3333, 0.6667, 0.4856], ["Ga", 0.3333, 0.1667, 0.4856], ["Ga", 0.5, 0.5, 0.4856], ["Ga", 0.6667, 0.8333, 0.4856], ["Ga", 0.5, 0.0, 0.4856], ["Ga", 0.6667, 0.3333, 0.4856], ["Ga", 0.8333, 0.6667, 0.4856], ["Ga", 0.8333, 0.1667, 0.4856], ["N", 0.1667, 0.6667, 0.472], ["N", 0.3333, 1.0, 0.472], ["N", 0.1667, 0.1667, 0.472], ["N", 0.3333, 0.5, 0.472], ["N", 0.5, 0.8333, 0.472], ["N", 0.5, 0.3333, 0.472], ["N", 0.6667, 0.6667, 0.472], ["N", 0.8333, 1.0, 0.472], ["N", 0.6667, 0.1667, 0.472], ["N", 0.8333, 0.5, 0.472], ["N", 0.0, 0.8333, 0.472], ["N", 1.0, 0.3333, 0.472], ["Ga", 0.1667, 0.6667, 0.4305], ["Ga", 0.3333, 1.0, 0.4305], ["Ga", 0.1667, 0.1667, 0.4305], ["Ga", 0.3333, 0.5, 0.4305], ["Ga", 0.5, 0.8333, 0.4305], ["Ga", 0.5, 0.3333, 0.4305], ["Ga", 0.6667, 0.6667, 0.4305], ["Ga", 0.8333, 1.0, 0.4305], ["Ga", 0.6667, 0.1667, 0.4305], ["Ga", 0.8333, 0.5, 0.4305], ["Ga", 0.0, 0.8333, 0.4305], ["Ga", 1.0, 0.3333, 0.4305], ["N", 0.0, 0.5, 0.4169], ["N", 0.1667, 0.8333, 0.4169], ["N", 0.0, 0.0, 0.4169], ["N", 0.1667, 0.3333, 0.4169], ["N", 0.3333, 0.6667, 0.4169], ["N", 0.3333, 0.1667, 0.4169], ["N", 0.5, 0.5, 0.4169], ["N", 0.6667, 0.8333, 0.4169], ["N", 0.5, 0.0, 0.4169], ["N", 0.6667, 0.3333, 0.4169], ["N", 0.8333, 0.6667, 0.4169], ["N", 0.8333, 0.1667, 0.4169], ["Ga", 0.0, 0.5, 0.3753], ["Ga", 0.1667, 0.8333, 0.3753], ["Ga", 0.0, 0.0, 0.3753], ["Ga", 0.1667, 0.3333, 0.3753], ["Ga", 0.3333, 0.6667, 0.3753], ["Ga", 0.3333, 0.1667, 0.3753], ["Ga", 0.5, 0.5, 0.3753], ["Ga", 0.6667, 0.8333, 0.3753], ["Ga", 0.5, 0.0, 0.3753], ["Ga", 0.6667, 0.3333, 0.3753], ["Ga", 0.8333, 0.6667, 0.3753], ["Ga", 0.8333, 0.1667, 0.3753], ["N", 0.1667, 0.6667, 0.3617], ["N", 0.3333, 1.0, 0.3617], ["N", 0.1667, 0.1667, 0.3617], ["N", 0.3333, 0.5, 0.3617], ["N", 0.5, 0.8333, 0.3617], ["N", 0.5, 0.3333, 0.3617], ["N", 0.6667, 0.6667, 0.3617], ["N", 0.8333, 1.0, 0.3617], ["N", 0.6667, 0.1667, 0.3617], ["N", 0.8333, 0.5, 0.3617], ["N", 0.0, 0.8333, 0.3617], ["N", 1.0, 0.3333, 0.3617], ["H", 0.3333, 1.0, 0.34], ["H", 0.1667, 0.1667, 0.34], ["H", 0.3333, 0.5, 0.34], ["H", 0.5, 0.8333, 0.34], ["H", 0.6667, 0.6667, 0.34], ["H", 0.6667, 0.1667, 0.34], ["H", 0.8333, 0.5, 0.34], ["H", 0.0, 0.8333, 0.34], ["H", 1.0, 0.3333, 0.34], ["Ga", 0.0077, 0.4984, 0.002], ["Ga", 0.164, 0.8324, 0.9992], ["Ga", 0.9988, 0.0008, 0.0008], ["Ga", 0.1645, 0.3293, 0.9992], ["Ga", 0.3249, 0.6639, 0.005], ["Ga", 0.3318, 0.1655, 0.0048], ["Ga", 0.499, 0.4933, 0.9973], ["Ga", 0.6664, 0.8348, 0.9968], ["Ga", 0.4763, 0.9866, 0.0003], ["Ga", 0.664, 0.3336, 0.9986], ["Ga", 0.8538, 0.6708, 0.9999], ["Ga", 0.8339, 0.1628, 0.9975], ["N", 0.166, 0.6705, 0.0163], ["N", 0.3265, 0.9993, 0.017], ["N", 0.1635, 0.1684, 0.0151], ["N", 0.3316, 0.4987, 0.0122], ["N", 0.497, 0.8296, 0.0127], ["N", 0.5027, 0.3357, 0.0149], ["N", 0.6718, 0.6652, 0.0088], ["N", 0.8275, 0.9965, 0.0134], ["N", 0.6587, 0.1584, 0.0093], ["N", 0.8356, 0.4956, 0.0133], ["N", 0.0032, 0.8414, 0.0154], ["N", 0.9993, 0.3282, 0.0138], ["Ga", 0.1661, 0.668, 0.0566], ["Ga", 0.3323, 0.9993, 0.0567], ["Ga", 0.1654, 0.1666, 0.0558], ["Ga", 0.3329, 0.4982, 0.055], ["Ga", 0.5011, 0.834, 0.0551], ["Ga", 0.5013, 0.3344, 0.0555], ["Ga", 0.6677, 0.6667, 0.0533], ["Ga", 0.8327, 0.9997, 0.0545], ["Ga", 0.6661, 0.1659, 0.0535], ["Ga", 0.8333, 0.4993, 0.0548], ["Ga", 0.0012, 0.835, 0.0557], ["Ga", 0.0001, 0.3321, 0.055], ["N", 0.0, 0.5, 0.0688], ["N", 0.1667, 0.8333, 0.0688], ["N", 0.0, 0.0, 0.0688], ["N", 0.1667, 0.3333, 0.0688], ["N", 0.3333, 0.6667, 0.0688], ["N", 0.3333, 0.1667, 0.0688], ["N", 0.5, 0.5, 0.0688], ["N", 0.6667, 0.8333, 0.0688], ["N", 0.5, 0.0, 0.0688], ["N", 0.6667, 0.3333, 0.0688], ["N", 0.8333, 0.6667, 0.0688], ["N", 0.8333, 0.1667, 0.0688], ["Ga", 0.0, 0.5, 0.1103], ["Ga", 0.1667, 0.8333, 0.1103], ["Ga", 0.0, 0.0, 0.1103], ["Ga", 0.1667, 0.3333, 0.1103], ["Ga", 0.3333, 0.6667, 0.1103], ["Ga", 0.3333, 0.1667, 0.1103], ["Ga", 0.5, 0.5, 0.1103], ["Ga", 0.6667, 0.8333, 0.1103], ["Ga", 0.5, 0.0, 0.1103], ["Ga", 0.6667, 0.3333, 0.1103], ["Ga", 0.8333, 0.6667, 0.1103], ["Ga", 0.8333, 0.1667, 0.1103], ["N", 0.1667, 0.6667, 0.1239], ["N", 0.3333, 1.0, 0.1239], ["N", 0.1667, 0.1667, 0.1239], ["N", 0.3333, 0.5, 0.1239], ["N", 0.5, 0.8333, 0.1239], ["N", 0.5, 0.3333, 0.1239], ["N", 0.6667, 0.6667, 0.1239], ["N", 0.8333, 1.0, 0.1239], ["N", 0.6667, 0.1667, 0.1239], ["N", 0.8333, 0.5, 0.1239], ["N", 0.0, 0.8333, 0.1239], ["N", 1.0, 0.3333, 0.1239], ["Ga", 0.1667, 0.6667, 0.1655], ["Ga", 0.3333, 1.0, 0.1655], ["Ga", 0.1667, 0.1667, 0.1655], ["Ga", 0.3333, 0.5, 0.1655], ["Ga", 0.5, 0.8333, 0.1655], ["Ga", 0.5, 0.3333, 0.1655], ["Ga", 0.6667, 0.6667, 0.1655], ["Ga", 0.8333, 1.0, 0.1655], ["Ga", 0.6667, 0.1667, 0.1655], ["Ga", 0.8333, 0.5, 0.1655], ["Ga", 0.0, 0.8333, 0.1655], ["Ga", 1.0, 0.3333, 0.1655], ["N", 0.0, 0.5, 0.1791], ["N", 0.1667, 0.8333, 0.1791], ["N", 0.0, 0.0, 0.1791], ["N", 0.1667, 0.3333, 0.1791], ["N", 0.3333, 0.6667, 0.1791], ["N", 0.3333, 0.1667, 0.1791], ["N", 0.5, 0.5, 0.1791], ["N", 0.6667, 0.8333, 0.1791], ["N", 0.5, 0.0, 0.1791], ["N", 0.6667, 0.3333, 0.1791], ["N", 0.8333, 0.6667, 0.1791], ["N", 0.8333, 0.1667, 0.1791], ["Ga", 0.0, 0.5, 0.2207], ["Ga", 0.1667, 0.8333, 0.2207], ["Ga", 0.0, 0.0, 0.2207], ["Ga", 0.1667, 0.3333, 0.2207], ["Ga", 0.3333, 0.6667, 0.2207], ["Ga", 0.3333, 0.1667, 0.2207], ["Ga", 0.5, 0.5, 0.2207], ["Ga", 0.6667, 0.8333, 0.2207], ["Ga", 0.5, 0.0, 0.2207], ["Ga", 0.6667, 0.3333, 0.2207], ["Ga", 0.8333, 0.6667, 0.2207], ["Ga", 0.8333, 0.1667, 0.2207], ["N", 0.1667, 0.6667, 0.2343], ["N", 0.3333, 1.0, 0.2343], ["N", 0.1667, 0.1667, 0.2343], ["N", 0.3333, 0.5, 0.2343], ["N", 0.5, 0.8333, 0.2343], ["N", 0.5, 0.3333, 0.2343], ["N", 0.6667, 0.6667, 0.2343], ["N", 0.8333, 1.0, 0.2343], ["N", 0.6667, 0.1667, 0.2343], ["N", 0.8333, 0.5, 0.2343], ["N", 0.0, 0.8333, 0.2343], ["N", 1.0, 0.3333, 0.2343], ["H", 0.3333, 1.0, 0.2559], ["H", 0.1667, 0.1667, 0.2559], ["H", 0.3333, 0.5, 0.2559], ["H", 0.5, 0.8333, 0.2559], ["H", 0.6667, 0.6667, 0.2559], ["H", 0.6667, 0.1667, 0.2559], ["H", 0.8333, 0.5, 0.2559], ["H", 0.0, 0.8333, 0.2559], ["H", 1.0, 0.3333, 0.2559], ["O", 0.0057, 0.1384, 0.9134], ["Si", 0.0815, 0.1407, 0.8837], ["Si", 0.705, 0.2438, 0.6584], ["O", 0.4516, 0.7367, 0.8169], ["B", 0.67, 0.6509, 0.9088], ["O", 0.5851, 0.04, 0.8564], ["O", 0.2642, 0.7015, 0.6591], ["O", 0.4063, 0.3771, 0.7606], ["O", 0.6265, 0.6326, 0.6842], ["O", 0.3885, 0.9717, 0.65], ["O", 0.077, 0.1545, 0.8128], ["O", 0.6519, 0.84, 0.857], ["O", 0.4083, 0.7857, 0.9337], ["Si", 0.5409, 0.1586, 0.853], ["B", 0.9811, 0.674, 0.7567], ["O", 0.2346, 0.4962, 0.7534], ["Si", 0.9752, 0.4794, 0.67], ["O", 0.6515, 0.8705, 0.9593], ["Si", 0.1294, 0.5378, 0.7698], ["Si", 0.0052, 0.5071, 0.858], ["O", 0.8813, 0.4956, 0.8781], ["Si", 0.308, 0.853, 0.9363], ["O", 0.5764, 0.6931, 0.9155], ["O", 0.3467, 0.2481, 0.9175], ["O", 0.8475, 0.6843, 0.6343], ["O", 0.063, 0.4045, 0.6796], ["O", 0.9306, 0.447, 0.8274], ["Si", 0.56, 0.9005, 0.8721], ["O", 0.0066, 0.9316, 0.7932], ["O", 0.6835, 0.3069, 0.8569], ["B", 0.2751, 0.7661, 0.8555], ["B", 0.1845, 0.4088, 0.8659], ["Si", 0.6478, 0.7818, 0.6948], ["O", 0.8947, 0.5088, 0.9335], ["O", 0.7124, 0.9838, 0.6269], ["O", 0.8971, 0.185, 0.9607], ["O", 0.3365, 0.9909, 0.9187], ["O", 0.8108, 0.7522, 0.8277], ["O", 0.0104, 0.3879, 0.7833], ["Si", 0.6885, 0.7165, 0.8513], ["Si", 0.35, 0.2104, 0.7614], ["Si", 0.0909, 0.2892, 0.6642], ["O", 0.4778, 0.9588, 0.7881], ["O", 0.3386, 0.4777, 0.8013], ["O", 0.3275, 0.1582, 0.9668], ["Si", 0.8827, 0.3128, 0.8062], ["Si", 0.3681, 0.8111, 0.8039], ["B", 0.9761, 0.1407, 0.8316], ["O", 0.6835, 0.803, 0.7283], ["O", 0.002, 0.6037, 0.6914], ["O", 0.6897, 0.1019, 0.6718], ["O", 0.4817, 0.1835, 0.7662], ["O", 0.0042, 0.5232, 0.6372], ["O", 0.153, 0.7304, 0.9275], ["O", 0.1705, 0.2773, 0.9576], ["O", 0.658, 0.3672, 0.961], ["Si", 0.3953, 0.1238, 0.6543], ["Si", 0.7299, 0.4549, 0.9329], ["O", 0.9894, 0.9643, 0.6335], ["O", 0.4365, 0.4402, 0.9609], ["Si", 0.2916, 0.2226, 0.6989], ["O", 0.2901, 0.5217, 0.8524], ["O", 0.2727, 0.1648, 0.731], ["O", 0.9362, 0.1622, 0.6547], ["O", 0.2342, 0.1214, 0.7852], ["Si", 0.4903, 0.4957, 0.6704], ["O", 0.7226, 0.23, 0.7923], ["Si", 0.4077, 0.5798, 0.8279], ["Si", 0.7794, 0.0343, 0.6588], ["Si", 0.2483, 0.8371, 0.6622], ["Si", 0.5485, 0.1323, 0.7912], ["O", 0.1595, 0.2337, 0.6877], ["O", 0.0594, 0.4033, 0.8702], ["O", 0.1389, 0.6641, 0.8602], ["O", 0.1592, 0.0492, 0.8879], ["O", 0.7414, 0.7731, 0.7751], ["O", 0.9686, 0.8218, 0.6817], ["Si", 0.4002, 0.6838, 0.661], ["Si", 0.0395, 0.7557, 0.7021], ["O", 0.0007, 0.7092, 0.9715], ["O", 0.5068, 0.6443, 0.7589], ["O", 0.4209, 0.1437, 0.8741], ["O", 0.5473, 0.5834, 0.8389], ["O", 0.6704, 0.3619, 0.9042], ["O", 0.5198, 0.4715, 0.6381], ["Si", 0.8657, 0.7816, 0.7946], ["O", 0.0932, 0.5312, 0.9665], ["O", 0.9922, 0.7601, 0.7344], ["O", 0.7592, 0.2677, 0.6253], ["O", 0.1772, 0.3428, 0.6352], ["O", 0.3015, 0.8467, 0.8313], ["O", 0.8105, 0.3748, 0.6767], ["O", 0.4581, 0.7068, 0.6286], ["O", 0.9132, 0.6731, 0.7814], ["Si", 0.3166, 0.1058, 0.9005], ["O", 0.3631, 0.5314, 0.6719], ["O", 0.8901, 0.1904, 0.8241], ["O", 0.5577, 0.2386, 0.6565], ["O", 0.6209, 0.9408, 0.9044], ["O", 0.3871, 0.7929, 0.8729], ["O", 0.9676, 0.084, 0.8581], ["B", 0.7457, 0.3894, 0.8797], ["O", 0.2063, 0.8467, 0.6945], ["Si", 0.3295, 0.2849, 0.95], ["Si", 0.9714, 0.8249, 0.6474], ["B", 0.6443, 0.7385, 0.7541], ["O", 0.308, 0.1045, 0.6824], ["O", 0.3186, 0.8831, 0.9708], ["Si", 0.5697, 0.8237, 0.9296], ["O", 0.1271, 0.8256, 0.6387], ["O", 0.4913, 0.1577, 0.8209], ["O", 0.4378, 0.3669, 0.6926], ["O", 0.9947, 0.0063, 0.962], ["O", 0.3169, 0.1572, 0.6304], ["O", 0.725, 0.6694, 0.8816], ["O", 0.0368, 0.5894, 0.7523], ["B", 0.1053, 0.0682, 0.7971], ["Si", 0.0055, 0.1434, 0.9476], ["O", 0.7078, 0.5897, 0.9295], ["Si", 0.0359, 0.6172, 0.9485], ["Si", 0.371, 0.4981, 0.7676], ["O", 0.511, 0.7913, 0.6843], ["O", 0.2002, 0.3003, 0.8748], ["O", 0.2368, 0.6841, 0.7869], ["O", 0.7748, 0.9132, 0.6784]]}, "structure_after_r2scan": {"lattice_angstrom": [[9.567, 5.524, 0.0], [-9.567, 5.524, 0.0], [0.0, 0.0, 47.08]], "sites_fractional": [["Ga", 0.994, 0.4948, 0.5994], ["Ga", 0.1614, 0.8266, 0.5954], ["Ga", 0.0028, 0.9975, 0.5946], ["Ga", 0.1657, 0.3311, 0.5975], ["Ga", 0.3456, 0.6678, 0.5959], ["Ga", 0.342, 0.1733, 0.5933], ["Ga", 0.5024, 0.4997, 0.5987], ["Ga", 0.6676, 0.8452, 0.5969], ["Ga", 0.4966, 0.9989, 0.5902], ["Ga", 0.6622, 0.3223, 0.5984], ["Ga", 0.8297, 0.6642, 0.596], ["Ga", 0.8203, 0.1526, 0.5966], ["N", 0.17, 0.6624, 0.5849], ["N", 0.3264, 0.9936, 0.582], ["N", 0.1708, 0.1672, 0.5828], ["N", 0.3341, 0.4965, 0.5831], ["N", 0.502, 0.8371, 0.5803], ["N", 0.5091, 0.3419, 0.581], ["N", 0.6646, 0.673, 0.5844], ["N", 0.8405, 0.0002, 0.5806], ["N", 0.6628, 0.1614, 0.5805], ["N", 0.8296, 0.4956, 0.5839], ["N", 0.0004, 0.8282, 0.5812], ["N", 0.9929, 0.3265, 0.5851], ["Ga", 0.1669, 0.6654, 0.5419], ["Ga", 0.3313, 0.9988, 0.54], ["Ga", 0.1668, 0.1672, 0.5411], ["Ga", 0.334, 0.4988, 0.5416], ["Ga", 0.5008, 0.8331, 0.5396], ["Ga", 0.503, 0.3363, 0.5407], ["Ga", 0.6659, 0.6674, 0.5421], ["Ga", 0.8341, 0.0, 0.5403], ["Ga", 0.6675, 0.1677, 0.5398], ["Ga", 0.8324, 0.499, 0.5421], ["Ga", 0.9995, 0.8325, 0.5404], ["Ga", 0.9988, 0.3324, 0.5423], ["N", 0.0, 0.5, 0.5272], ["N", 0.1667, 0.8333, 0.5272], ["N", 0.0, 0.0, 0.5272], ["N", 0.1667, 0.3333, 0.5272], ["N", 0.3333, 0.6667, 0.5272], ["N", 0.3333, 0.1667, 0.5272], ["N", 0.5, 0.5, 0.5272], ["N", 0.6667, 0.8333, 0.5272], ["N", 0.5, 0.0, 0.5272], ["N", 0.6667, 0.3333, 0.5272], ["N", 0.8333, 0.6667, 0.5272], ["N", 0.8333, 0.1667, 0.5272], ["Ga", 0.0, 0.5, 0.4856], ["Ga", 0.1667, 0.8333, 0.4856], ["Ga", 0.0, 0.0, 0.4856], ["Ga", 0.1667, 0.3333, 0.4856], ["Ga", 0.3333, 0.6667, 0.4856], ["Ga", 0.3333, 0.1667, 0.4856], ["Ga", 0.5, 0.5, 0.4856], ["Ga", 0.6667, 0.8333, 0.4856], ["Ga", 0.5, 0.0, 0.4856], ["Ga", 0.6667, 0.3333, 0.4856], ["Ga", 0.8333, 0.6667, 0.4856], ["Ga", 0.8333, 0.1667, 0.4856], ["N", 0.1667, 0.6667, 0.472], ["N", 0.3333, 1.0, 0.472], ["N", 0.1667, 0.1667, 0.472], ["N", 0.3333, 0.5, 0.472], ["N", 0.5, 0.8333, 0.472], ["N", 0.5, 0.3333, 0.472], ["N", 0.6667, 0.6667, 0.472], ["N", 0.8333, 1.0, 0.472], ["N", 0.6667, 0.1667, 0.472], ["N", 0.8333, 0.5, 0.472], ["N", 0.0, 0.8333, 0.472], ["N", 1.0, 0.3333, 0.472], ["Ga", 0.1667, 0.6667, 0.4305], ["Ga", 0.3333, 1.0, 0.4305], ["Ga", 0.1667, 0.1667, 0.4305], ["Ga", 0.3333, 0.5, 0.4305], ["Ga", 0.5, 0.8333, 0.4305], ["Ga", 0.5, 0.3333, 0.4305], ["Ga", 0.6667, 0.6667, 0.4305], ["Ga", 0.8333, 1.0, 0.4305], ["Ga", 0.6667, 0.1667, 0.4305], ["Ga", 0.8333, 0.5, 0.4305], ["Ga", 0.0, 0.8333, 0.4305], ["Ga", 1.0, 0.3333, 0.4305], ["N", 0.0, 0.5, 0.4169], ["N", 0.1667, 0.8333, 0.4169], ["N", 0.0, 0.0, 0.4169], ["N", 0.1667, 0.3333, 0.4169], ["N", 0.3333, 0.6667, 0.4169], ["N", 0.3333, 0.1667, 0.4169], ["N", 0.5, 0.5, 0.4169], ["N", 0.6667, 0.8333, 0.4169], ["N", 0.5, 0.0, 0.4169], ["N", 0.6667, 0.3333, 0.4169], ["N", 0.8333, 0.6667, 0.4169], ["N", 0.8333, 0.1667, 0.4169], ["Ga", 0.0, 0.5, 0.3753], ["Ga", 0.1667, 0.8333, 0.3753], ["Ga", 0.0, 0.0, 0.3753], ["Ga", 0.1667, 0.3333, 0.3753], ["Ga", 0.3333, 0.6667, 0.3753], ["Ga", 0.3333, 0.1667, 0.3753], ["Ga", 0.5, 0.5, 0.3753], ["Ga", 0.6667, 0.8333, 0.3753], ["Ga", 0.5, 0.0, 0.3753], ["Ga", 0.6667, 0.3333, 0.3753], ["Ga", 0.8333, 0.6667, 0.3753], ["Ga", 0.8333, 0.1667, 0.3753], ["N", 0.1667, 0.6667, 0.3617], ["N", 0.3333, 1.0, 0.3617], ["N", 0.1667, 0.1667, 0.3617], ["N", 0.3333, 0.5, 0.3617], ["N", 0.5, 0.8333, 0.3617], ["N", 0.5, 0.3333, 0.3617], ["N", 0.6667, 0.6667, 0.3617], ["N", 0.8333, 1.0, 0.3617], ["N", 0.6667, 0.1667, 0.3617], ["N", 0.8333, 0.5, 0.3617], ["N", 0.0, 0.8333, 0.3617], ["N", 1.0, 0.3333, 0.3617], ["H", 0.3333, 1.0, 0.34], ["H", 0.1667, 0.1667, 0.34], ["H", 0.3333, 0.5, 0.34], ["H", 0.5, 0.8333, 0.34], ["H", 0.6667, 0.6667, 0.34], ["H", 0.6667, 0.1667, 0.34], ["H", 0.8333, 0.5, 0.34], ["H", 0.0, 0.8333, 0.34], ["H", 1.0, 0.3333, 0.34], ["Ga", 0.0098, 0.5014, 0.0017], ["Ga", 0.1663, 0.8351, 0.9991], ["Ga", 0.0005, 0.0033, 0.0002], ["Ga", 0.1666, 0.3318, 0.9993], ["Ga", 0.3268, 0.6662, 0.0045], ["Ga", 0.3335, 0.1678, 0.0046], ["Ga", 0.5011, 0.4964, 0.9974], ["Ga", 0.6678, 0.8379, 0.9965], ["Ga", 0.4787, 0.9896, 0.9999], ["Ga", 0.6663, 0.3379, 0.998], ["Ga", 0.8556, 0.6735, 0.9996], ["Ga", 0.8364, 0.166, 0.9972], ["N", 0.1682, 0.6731, 0.0162], ["N", 0.3286, 0.0016, 0.0168], ["N", 0.165, 0.1702, 0.015], ["N", 0.3334, 0.5011, 0.0123], ["N", 0.4986, 0.8321, 0.0126], ["N", 0.5048, 0.3381, 0.0148], ["N", 0.6737, 0.6684, 0.0087], ["N", 0.8295, 0.9992, 0.013], ["N", 0.6613, 0.1623, 0.0089], ["N", 0.8381, 0.4985, 0.0131], ["N", 0.005, 0.8442, 0.0152], ["N", 0.0015, 0.3312, 0.0137], ["Ga", 0.1662, 0.6682, 0.0565], ["Ga", 0.3323, 0.9995, 0.0566], ["Ga", 0.1654, 0.1666, 0.0556], ["Ga", 0.333, 0.4986, 0.0549], ["Ga", 0.5012, 0.8343, 0.055], ["Ga", 0.5015, 0.3346, 0.0554], ["Ga", 0.668, 0.6672, 0.0532], ["Ga", 0.8329, 1.0, 0.0543], ["Ga", 0.6662, 0.1664, 0.0533], ["Ga", 0.8336, 0.4996, 0.0547], ["Ga", 0.0014, 0.8355, 0.0556], ["Ga", 0.0002, 0.3324, 0.055], ["N", 0.0, 0.5, 0.0688], ["N", 0.1667, 0.8333, 0.0688], ["N", 0.0, 0.0, 0.0688], ["N", 0.1667, 0.3333, 0.0688], ["N", 0.3333, 0.6667, 0.0688], ["N", 0.3333, 0.1667, 0.0688], ["N", 0.5, 0.5, 0.0688], ["N", 0.6667, 0.8333, 0.0688], ["N", 0.5, 0.0, 0.0688], ["N", 0.6667, 0.3333, 0.0688], ["N", 0.8333, 0.6667, 0.0688], ["N", 0.8333, 0.1667, 0.0688], ["Ga", 0.0, 0.5, 0.1103], ["Ga", 0.1667, 0.8333, 0.1103], ["Ga", 0.0, 0.0, 0.1103], ["Ga", 0.1667, 0.3333, 0.1103], ["Ga", 0.3333, 0.6667, 0.1103], ["Ga", 0.3333, 0.1667, 0.1103], ["Ga", 0.5, 0.5, 0.1103], ["Ga", 0.6667, 0.8333, 0.1103], ["Ga", 0.5, 0.0, 0.1103], ["Ga", 0.6667, 0.3333, 0.1103], ["Ga", 0.8333, 0.6667, 0.1103], ["Ga", 0.8333, 0.1667, 0.1103], ["N", 0.1667, 0.6667, 0.1239], ["N", 0.3333, 1.0, 0.1239], ["N", 0.1667, 0.1667, 0.1239], ["N", 0.3333, 0.5, 0.1239], ["N", 0.5, 0.8333, 0.1239], ["N", 0.5, 0.3333, 0.1239], ["N", 0.6667, 0.6667, 0.1239], ["N", 0.8333, 1.0, 0.1239], ["N", 0.6667, 0.1667, 0.1239], ["N", 0.8333, 0.5, 0.1239], ["N", 0.0, 0.8333, 0.1239], ["N", 1.0, 0.3333, 0.1239], ["Ga", 0.1667, 0.6667, 0.1655], ["Ga", 0.3333, 1.0, 0.1655], ["Ga", 0.1667, 0.1667, 0.1655], ["Ga", 0.3333, 0.5, 0.1655], ["Ga", 0.5, 0.8333, 0.1655], ["Ga", 0.5, 0.3333, 0.1655], ["Ga", 0.6667, 0.6667, 0.1655], ["Ga", 0.8333, 1.0, 0.1655], ["Ga", 0.6667, 0.1667, 0.1655], ["Ga", 0.8333, 0.5, 0.1655], ["Ga", 0.0, 0.8333, 0.1655], ["Ga", 1.0, 0.3333, 0.1655], ["N", 0.0, 0.5, 0.1791], ["N", 0.1667, 0.8333, 0.1791], ["N", 0.0, 0.0, 0.1791], ["N", 0.1667, 0.3333, 0.1791], ["N", 0.3333, 0.6667, 0.1791], ["N", 0.3333, 0.1667, 0.1791], ["N", 0.5, 0.5, 0.1791], ["N", 0.6667, 0.8333, 0.1791], ["N", 0.5, 0.0, 0.1791], ["N", 0.6667, 0.3333, 0.1791], ["N", 0.8333, 0.6667, 0.1791], ["N", 0.8333, 0.1667, 0.1791], ["Ga", 0.0, 0.5, 0.2207], ["Ga", 0.1667, 0.8333, 0.2207], ["Ga", 0.0, 0.0, 0.2207], ["Ga", 0.1667, 0.3333, 0.2207], ["Ga", 0.3333, 0.6667, 0.2207], ["Ga", 0.3333, 0.1667, 0.2207], ["Ga", 0.5, 0.5, 0.2207], ["Ga", 0.6667, 0.8333, 0.2207], ["Ga", 0.5, 0.0, 0.2207], ["Ga", 0.6667, 0.3333, 0.2207], ["Ga", 0.8333, 0.6667, 0.2207], ["Ga", 0.8333, 0.1667, 0.2207], ["N", 0.1667, 0.6667, 0.2343], ["N", 0.3333, 1.0, 0.2343], ["N", 0.1667, 0.1667, 0.2343], ["N", 0.3333, 0.5, 0.2343], ["N", 0.5, 0.8333, 0.2343], ["N", 0.5, 0.3333, 0.2343], ["N", 0.6667, 0.6667, 0.2343], ["N", 0.8333, 1.0, 0.2343], ["N", 0.6667, 0.1667, 0.2343], ["N", 0.8333, 0.5, 0.2343], ["N", 0.0, 0.8333, 0.2343], ["N", 1.0, 0.3333, 0.2343], ["H", 0.3333, 1.0, 0.2559], ["H", 0.1667, 0.1667, 0.2559], ["H", 0.3333, 0.5, 0.2559], ["H", 0.5, 0.8333, 0.2559], ["H", 0.6667, 0.6667, 0.2559], ["H", 0.6667, 0.1667, 0.2559], ["H", 0.8333, 0.5, 0.2559], ["H", 0.0, 0.8333, 0.2559], ["H", 1.0, 0.3333, 0.2559], ["O", 0.0161, 0.1525, 0.9128], ["Si", 0.0919, 0.1564, 0.883], ["Si", 0.7043, 0.2435, 0.665], ["O", 0.4597, 0.745, 0.8136], ["B", 0.6771, 0.6616, 0.9071], ["O", 0.5902, 0.051, 0.8558], ["O", 0.2642, 0.7006, 0.6609], ["O", 0.3815, 0.3668, 0.7529], ["O", 0.6283, 0.6291, 0.6833], ["O", 0.3965, 0.9664, 0.6509], ["O", 0.093, 0.1665, 0.8126], ["O", 0.6566, 0.8518, 0.8558], ["O", 0.4127, 0.7932, 0.9327], ["Si", 0.5459, 0.1693, 0.8522], ["B", 0.9877, 0.6893, 0.7565], ["O", 0.234, 0.5068, 0.7513], ["Si", 0.9793, 0.4831, 0.6706], ["O", 0.653, 0.8749, 0.9589], ["Si", 0.1315, 0.5479, 0.7686], ["Si", 0.0119, 0.5157, 0.8567], ["O", 0.8889, 0.5029, 0.8773], ["Si", 0.3117, 0.8594, 0.9356], ["O", 0.5832, 0.7031, 0.9143], ["O", 0.3526, 0.2556, 0.9174], ["O", 0.8519, 0.6936, 0.634], ["O", 0.0698, 0.4092, 0.6786], ["O", 0.9351, 0.454, 0.8263], ["Si", 0.5655, 0.911, 0.8714], ["O", 0.9831, 0.9531, 0.7878], ["O", 0.6878, 0.318, 0.8558], ["B", 0.2819, 0.7734, 0.8542], ["B", 0.1935, 0.4192, 0.8632], ["Si", 0.6566, 0.7824, 0.6927], ["O", 0.8999, 0.5158, 0.9328], ["O", 0.7142, 0.9928, 0.6259], ["O", 0.902, 0.1902, 0.9605], ["O", 0.3385, 0.9969, 0.918], ["O", 0.817, 0.7708, 0.826], ["O", 0.0137, 0.3974, 0.7819], ["Si", 0.6944, 0.7294, 0.8498], ["Si", 0.3452, 0.206, 0.7562], ["Si", 0.0944, 0.2911, 0.6637], ["O", 0.4804, 0.9693, 0.7866], ["O", 0.3624, 0.4885, 0.7966], ["O", 0.3338, 0.1651, 0.9665], ["Si", 0.8866, 0.3206, 0.8049], ["Si", 0.3741, 0.82, 0.8022], ["B", 0.9879, 0.154, 0.8303], ["O", 0.7017, 0.8095, 0.7259], ["O", 0.0142, 0.6152, 0.6906], ["O", 0.7089, 0.1047, 0.6748], ["O", 0.4815, 0.1937, 0.7656], ["O", 0.9973, 0.5187, 0.6374], ["O", 0.157, 0.7358, 0.9271], ["O", 0.1757, 0.2826, 0.9577], ["O", 0.6643, 0.3807, 0.9606], ["Si", 0.4191, 0.1243, 0.6557], ["Si", 0.7357, 0.4645, 0.9321], ["O", 0.0046, 0.9735, 0.6329], ["O", 0.441, 0.447, 0.9608], ["Si", 0.2871, 0.2151, 0.6942], ["O", 0.2921, 0.5251, 0.8469], ["O", 0.2903, 0.1467, 0.7244], ["O", 0.9428, 0.1669, 0.6518], ["O", 0.2205, 0.1193, 0.7785], ["Si", 0.4911, 0.4959, 0.6687], ["O", 0.725, 0.2387, 0.7915], ["Si", 0.4175, 0.5876, 0.8239], ["Si", 0.7872, 0.0383, 0.6576], ["Si", 0.2515, 0.8381, 0.6626], ["Si", 0.5503, 0.1422, 0.7902], ["O", 0.1529, 0.2335, 0.6891], ["O", 0.069, 0.4136, 0.8683], ["O", 0.1451, 0.673, 0.8589], ["O", 0.1655, 0.061, 0.8871], ["O", 0.7244, 0.7567, 0.774], ["O", 0.9742, 0.8282, 0.6813], ["Si", 0.403, 0.6872, 0.6613], ["Si", 0.0467, 0.7653, 0.7018], ["O", 0.0038, 0.7136, 0.9712], ["O", 0.5058, 0.6388, 0.7505], ["O", 0.4264, 0.153, 0.8736], ["O", 0.5549, 0.595, 0.8373], ["O", 0.6778, 0.3693, 0.9036], ["O", 0.5235, 0.4757, 0.6364], ["Si", 0.8622, 0.7938, 0.7924], ["O", 0.0963, 0.5361, 0.9663], ["O", 0.9993, 0.7733, 0.7338], ["O", 0.7253, 0.2677, 0.6308], ["O", 0.1891, 0.3383, 0.6356], ["O", 0.3099, 0.8543, 0.8301], ["O", 0.8202, 0.3789, 0.6809], ["O", 0.4573, 0.7122, 0.6287], ["O", 0.9253, 0.6949, 0.7813], ["Si", 0.3217, 0.1142, 0.8999], ["O", 0.3664, 0.5341, 0.6713], ["O", 0.899, 0.1982, 0.8215], ["O", 0.5525, 0.2119, 0.6754], ["O", 0.6255, 0.9503, 0.9038], ["O", 0.3933, 0.8001, 0.8718], ["O", 0.9781, 0.1025, 0.8574], ["B", 0.7525, 0.3979, 0.8789], ["O", 0.214, 0.8603, 0.6946], ["Si", 0.3349, 0.2917, 0.9499], ["Si", 0.9792, 0.8315, 0.6471], ["B", 0.6453, 0.7343, 0.7503], ["O", 0.2793, 0.1066, 0.6699], ["O", 0.3221, 0.8882, 0.9702], ["Si", 0.5742, 0.8316, 0.9287], ["O", 0.1326, 0.8271, 0.6386], ["O", 0.4938, 0.1659, 0.8201], ["O", 0.4325, 0.3602, 0.689], ["O", 0.9987, 0.012, 0.9613], ["O", 0.444, 0.1925, 0.6251], ["O", 0.7316, 0.6818, 0.88], ["O", 0.0378, 0.6001, 0.752], ["B", 0.0992, 0.0796, 0.7929], ["Si", 0.0116, 0.151, 0.9471], ["O", 0.7149, 0.5994, 0.9277], ["Si", 0.0403, 0.623, 0.9482], ["Si", 0.3705, 0.5003, 0.7624], ["O", 0.5184, 0.7935, 0.684], ["O", 0.2125, 0.3152, 0.8739], ["O", 0.2406, 0.693, 0.7857], ["O", 0.7802, 0.9079, 0.6743]]}, "definitions": "The barrier for holes is the channel's valence edge less the insulator's, and that for electrons is the insulator's conduction edge less the channel's. By our own rule, the glass's valence edge passes over one filled level for every 20 anions, which in oxides usually puts it 0.2 to 0.7 eV under the highest, and with nitrogen can put it further. Its conduction edge passes over up to as many empty levels that are spread over fewer than ten atoms.", "run_times": ["r²SCAN and HSE06 on the channel's crystal (4 atoms): 11 s on 16 vCPUs (Intel Xeon).", "melt, quench and vibrations of the glass with PET-MAD, 6 runs (116 atoms): 1,017 to 2,958 s each on 4 vCPUs (AMD EPYC, Intel Xeon).", "r²SCAN relaxation of the glass in the DFT code, 6 runs (116 atoms): 87 to 425 s each on 16 vCPUs (AMD EPYC, Intel Xeon).", "levels of the glass in the DFT code, once with HSE06 and twice with dielectric-dependent PBE0, 6 runs (116 atoms): 215 to 599 s each on 16 vCPUs (AMD EPYC, Intel Xeon).", "melt and quench of the insulator on the channel with PET-MAD, 10 runs (293 atoms): 1,166 to 1,856 s each on 16 vCPUs (AMD EPYC).", "r²SCAN relaxation of the stack in the DFT code, 10 runs (383 atoms): 202 to 1,067 s each on 16 vCPUs (AMD EPYC, Intel Xeon)."]}